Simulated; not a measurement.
{"formula": "ReTe2", "space_group": "P-1", "property": "orbital make-up of the electronic states", "method": {"name": "r²SCAN+rVV10, with Löwdin's projections of the states", "program": "our DFT code", "known_error": "In our tests on 61 crystals, our DFT code and VASP agreed within 0.05 eV on a centre and 1 point on a share nine times in ten, but another choice of orbitals often changes a share by 10 to 60% of itself, and typically moves a centre by 0.1 eV, or by 0.3 for an early metal's d and 0.7 for a metal's p."}, "notes": ["Our DFT code projects the states on free atoms' orbitals, made orthogonal by Löwdin's method, and our own script averages over energy, so counts and shares are approximate.", "A shell's centre is the mean energy of the middle 80% of its filled states, over all its element's atoms, and its marks are the means around their 10% and 90% points. Its count includes its share of the bonds, so a formally empty shell has one too.", "Energies are from the valence-band top, and states are counted down to −12 eV, or −17 for Te 5s and Te 5p. A shell may have gaps between its marks, so its centre is a mean and needn't be a level. Weight in a distant band can pull a mark far out, and the centre too.", "The shares of the highest filled and the lowest empty state are means over any states that are degenerate with them. Those within 0.3 eV can differ, since a flatter band nearby can outweigh that state.", "The rest of the states lies in shells that aren't named, such as most elements' outer s, or in no orbital, as between the atoms. Most metals' empty p shells aren't projected on, so their neighbours' counts and shares take in part of that weight.", "These states are calculated without spin–orbit coupling, which would split Re 5d and Te 5p.", "The remaining notes are on the crystal's structure and ground state.", "Without spin–orbit coupling, a narrow gap in r²SCAN+rVV10 of a compound of Sb, Te, Hg or Tl can be too wide as well as too narrow."], "structure": {"cell": {"a": 7.038, "b": 7.18, "c": 7.359, "alpha": 92.04, "beta": 104.47, "gamma": 118.98}, "sites": [["Re", "2i", 0.0133, 0.202, 0.0043], ["Re", "2i", 0.4287, 0.1787, 0.01], ["Te", "2i", 0.2209, 0.8366, 0.744], ["Te", "2i", 0.2505, 0.1168, 0.2946], ["Te", "2i", 0.2528, 0.6362, 0.1875], ["Te", "2i", 0.2782, 0.394, 0.785]], "relaxed_in": "r²SCAN+rVV10", "starting_structure": "a calculated one from the Alexandria database"}, "values": {"filled_shells": {"Re 5d": {"electrons_per_atom": 6.1, "centre_eV": -2.86, "lower_mark_eV": -5.9, "upper_mark_eV": -0.9}, "Te 5s": {"electrons_per_atom": 1.8, "centre_eV": -11.68, "lower_mark_eV": -13.1, "upper_mark_eV": -6.8}, "Te 5p": {"electrons_per_atom": 4.1, "centre_eV": -3.55, "lower_mark_eV": -6.1, "upper_mark_eV": -1.1}}, "shares_within_0.3_eV_of_the_valence_band_top_percent": {"Te 5p": 69, "Re 5d": 27, "Te 5s": 1, "the rest": 3}, "shares_within_0.3_eV_of_the_conduction_band_bottom_percent": {"Re 5d": 61, "Te 5p": 31, "Te 5s": 1, "the rest": 7}, "shares_of_the_highest_filled_state_percent": {"Te 5p": 88, "Re 5d": 9, "the rest": 3}, "shares_of_the_lowest_empty_state_percent": {"Re 5d": 61, "Te 5p": 30, "Te 5s": 1, "the rest": 8}}, "ground_state": {"method": "r²SCAN+rVV10", "program": "our DFT code", "energy_above_hull_meV_per_atom": 57, "magnetic_order": "none"}, "run_times": {"this_property": ["Our DFT code, r²SCAN+rVV10 single point with density of states (12 atoms, 100 k-points, 720-point k-mesh for the density of states): 64 s on 16 vCPUs (AMD EPYC)."]}}